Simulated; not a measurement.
{"formula": "Ag4PdF5", "space_group": "I4/m", "property": "altermagnetism and spin splitting", "method": {"name": "r²SCAN", "program": "dft", "known_error": "Its classing of a given order agreed with a second analysis for all 137 antiferromagnets in our tests, so it is as sure as the calculated order and structure."}, "notes": ["These values belong to the calculated collinear order, which may well not be the real one, and another order would have others.", "The remaining notes are on the crystal's structure and ground state.", "Without a U, r²SCAN can turn an insulating oxide or halide with moments into a metal.", "r²SCAN can give a metal moments that are too large, or that the real one lacks, and can choose the wrong order."], "caution": "The crystal's structure or ground state is in some doubt; see the notes after the results.", "structure": {"cell": {"a": 8.42, "c": 4.142}, "sites": [["Ag", "8h", 0.1434, 0.4113, 0], ["Pd", "2a", 0, 0, 0], ["F", "2b", 0, 0, 0.5], ["F", "8h", 0.1354, 0.781, 0]], "relaxed_in": "r²SCAN", "starting_structure": "a calculated one from the Alexandria database"}, "values": {"is_altermagnet": false, "largest_spin_moment_within_a_sphere_μB": 1.25}, "ground_state": {"method": "r²SCAN", "program": "dft", "energy_above_hull_meV_per_atom": 38, "magnetic_order": "antiferromagnetic"}, "notes_on_the_results": {"notes": ["In the calculated order, spins are opposed in all of the Pd–Pd pairs at 4.14 Å. The real crystal's pattern can be another.", "It isn't an altermagnet, since a translation takes one spin's atoms to the other's, which makes the two spins' bands the same at every k-point. None of the orders that were searched is one.", "The remaining notes are on the crystal's structure and ground state.", "Against the structure on which the magnetic orders were first compared, the lowest one's relaxation strains the crystal by up to 2.8% and shifts atoms by up to 0.09 Å."]}}